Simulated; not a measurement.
{"property": "hyperfine couplings of a paramagnetic defect, as ESR and ENDOR would see them", "host": "hexagonal La₂O₃", "formula": "La2O3", "defect": "Si on a site of La next to an interstitial O", "symbol": "Si_La–O_i", "charge": 0, "spin_S": "1/2", "method": "Every coupling is calculated by DFT, and not measured, in the plane-wave PAW program VASP 6.6.1 (a patched build), with the tensors as in Szász, Hornos, Marsman and Gali (Phys. Rev. B 88, 075202). Each is under its method's name: the screened hybrid HSE06; DD-PBE0, an unscreened hybrid with a share of 1/ε∞ = 0.225 of exact exchange (with ε∞ from r²SCAN in our DFT code); the meta-GGA r²SCAN; or the GGA PBEsol. With less exact exchange a trapped carrier tends to spread further. The cell has 120 sites, on r²SCAN's lattice from our DFT code, with the Γ point alone, a cutoff of 400 eV and the PAW files La_GW, O and Si_GW. The starting structure and the spin came from an earlier search over sites, shapes and spins, in r²SCAN and HSE06 in our DFT code. HSE06 relaxed it at that spin, aiming at forces under 0.05 eV/Å. Each method was then made self-consistent at that one structure and spin, from HSE06's orbitals. The contact term includes VASP's perturbative term for the core's polarisation at O, which VASP finds with a GGA's potential in every method. It leaves out the frozen core's polarisation at La and Si. No quadrupole coupling is given for La, as the field gradient there depends too much on the PAW file or on spin–orbit coupling. The calculation is scalar-relativistic, with no spin–orbit coupling, and so has no g shift and no orbital term. It has no vibrations either. Nuclear spins, moments and abundances are from EasySpin's table, after Stone (IAEA INDC(NDS)-0658 and 0650).", "lab_check": "For nuclei other than transition-metal guests' own, the method passed its check against 73 measured couplings of 45 centres: HSE06's median error in a coupling's size was 7%, with 65 within 30%. DD-PBE0's was 7%, r²SCAN's 10% and PBEsol's 19%. HSE06's median error in 16 measured quadrupole couplings' sizes was 8%, and 58 of 71 centres had the point group of their source's model. Signs weren't checked, and many of the measured values were read from abstracts or from others' tables. Another 8 measured centres have no finished calculation.", "known_error": "In tests in HSE06 on a few centres, the largest coupling of the atom with the most spin changed by up to 7% in a cell twice as large (5 centres, in SiC, AlN, Si₃N₄ and HfO₂), by up to 3% with a higher cutoff and finer grids (9 centres), and by under 1% when relaxed further (10). In the first two of those tests, weaker couplings changed by up to 11% and 6%. All of those were at the Γ point. For five more centres in smaller cells of InGaZnO₄, In₂O₃ and ZnO, three of them at a mean-value point, the higher cutoff and finer grids changed none by over 4%. In narrower gaps the spin reaches further, and the errors are larger: for Se⁺ in Si, in PBEsol, 512 sites on a mesh changed the nearest Si's coupling by about 20%, and a weaker one by over a factor of two. Each PAW file was tested on a few small radicals or free ions, against all-electron X2C in PySCF in the same functional, with the coupling's operator by our own code. Each isotope below has VASP's error in a for the worst test with s-like spin, and for the worst with pure p or d spin, whose a comes from polarisation alone, where there was such a test. Those errors are percentages of the all-electron HSE06 value, and a positive one lies on the side away from zero. With p or d spin, much of r²SCAN's and PBEsol's difference from HSE06 in a is this error in the core's treatment, so b and the atoms' spins compare the functionals more fairly. The field gradients weren't tested in that way. Quadrupole couplings of B, Zn, Ga, Ge and In may be somewhat off. Searching 61 defects again, with three times the random moves, found a lower state at 7 of their 183 stable charges (4%).", "definitions": "Couplings are for H = S·A·I, with the state's whole spin S, and include the sign of the isotope's magnetic moment. The isotropic part a is the contact term. The axial part b is half of the dipolar principal value of largest size, so an axial tensor has a + 2b along its axis and a − b across it. At g = 2, 28.0 MHz splits a line by 1 mT. Vzz is the electric field gradient's principal value of largest size, and η is |Vxx − Vyy|/|Vzz|. In the methods other than HSE06, b and Vzz are from the principal values whose axes lie nearest to HSE06's. An atom's spin is the net spin, in electrons, of all the space that is nearer to it than to any other atom, so a vacancy's is shared among its neighbours. The parts by angular momentum are those within its PAW sphere, which misses much of a diffuse orbital and can take in some of a neighbour's. Places are in Å from the defect's middle. They and the axes are in the Cartesian frame of the primitive cell below. A small v is a vacancy.", "notes": ["In the search this charge was never the lowest, at any Fermi level in the gap, so it would be seen only out of equilibrium, as after light or irradiation."], "structure_in_HSE06": {"in_words": "One O lies between the sites, with 4 La at 2.31 to 2.54 Å and 3 O at 2.84 to 2.87 Å. One Si lies 0.34 Å from a 7-fold site of La, with 4 O at 1.65 to 1.66 Å. One O lies between the sites, with 1 Si at 1.65 Å, 5 O at 2.20 to 2.74 Å and 3 La at 2.59 to 3.15 Å. A 4-fold site of O is empty, 1.14 Å from the O, 2.14 Å from the Si and 3.79 Å from the O. A host's atom between the sites, with an empty site beside it, has sometimes just swung aside, with its bonds whole.", "atoms_as_element_x_y_z_spin": ["O -0.11 -0.05 2.33 0.00", "Si 0.00 0.00 -0.94 0.00", "O 0.23 0.11 -2.58 0.40", "O -1.40 -0.81 -0.58 0.02", "O -0.05 1.57 -0.40 0.00", "O 1.33 -0.83 -0.39 0.00", "O 2.11 1.23 -2.82 0.56", "La -2.09 -1.17 1.94 0.00", "La -0.11 2.23 1.99 0.00", "La 1.88 -1.19 2.00 0.00", "La -0.11 -0.13 4.87 0.00", "O -0.16 -0.16 -5.12 0.00", "La -0.15 2.08 -4.21 -0.01", "La 1.76 -1.20 -4.24 -0.01", "O -0.11 -2.65 3.49 0.00", "O 2.20 1.22 3.45 0.00", "O -2.43 1.22 3.43 0.00", "O -2.45 1.32 -2.82 0.01", "O -0.10 -2.83 -2.79 0.01", "La -2.07 -1.19 -4.30 0.00", "La 3.77 -0.05 -1.22 0.00", "O -0.12 2.13 5.44 0.00", "La 1.85 3.32 -1.21 0.00"]}, "spin_on_all_atoms_by_element": {"HSE06": {"La": 0.0, "O": 1.0, "Si": 0.0}, "DD-PBE0": {"La": 0.0, "O": 1.0, "Si": 0.0}, "r²SCAN": {"La": 0.0, "O": 1.0, "Si": 0.0}, "PBEsol": {"La": 0.01, "O": 0.99, "Si": 0.0}}, "isotopes": {"¹⁷O": {"I": "5/2", "γ/2π_MHz/T": -5.774, "Q_barn": -0.0256, "natural_abundance_percent": 0.038, "tests_on_radicals": {"with s-like spin": {"all_electron_a_in_HSE06_MHz": -275, "VASP's_error_percent": {"HSE06": 3, "r²SCAN": 15, "PBEsol": 6}}, "with pure p spin": {"all_electron_a_in_HSE06_MHz": -58.8, "VASP's_error_percent": {"HSE06": 5, "r²SCAN": 69, "PBEsol": 19}}, "VASP's_error_in_b_in_HSE06_percent": 2}}, "²⁹Si": {"I": "1/2", "γ/2π_MHz/T": -8.465, "natural_abundance_percent": 4.6832, "tests_on_radicals": {"with s-like spin": {"all_electron_a_in_HSE06_MHz": -416, "VASP's_error_percent": {"HSE06": 1, "r²SCAN": -5, "PBEsol": 2}}, "with pure p spin": {"all_electron_a_in_HSE06_MHz": -145, "VASP's_error_percent": {"HSE06": 3, "r²SCAN": -15, "PBEsol": 8}}, "VASP's_error_in_b_in_HSE06_percent": -1}}, "¹³⁹La": {"I": "7/2", "γ/2π_MHz/T": 6.061, "Q_barn": 0.2, "natural_abundance_percent": 99.91, "tests_on_radicals": {"with pure d spin": "none", "with s-like spin": {"all_electron_a_in_HSE06_MHz": 2920, "VASP's_error_percent": {"HSE06": -8, "r²SCAN": -11, "PBEsol": -17}}, "VASP's_error_in_b_in_HSE06_percent": -2}}}, "about_the_shells": "No symmetry was imposed on the runs. The approximate point group has those of the crystal's operations that keep the nearby atoms within 0.07 Å (0.2 Å in a flexible network, if its bonds match), and the main spins and their couplings within 15%, in HSE06 or on a mesh if one was run. Spins and tensors are averaged over it, since the supercell and its k-point often have less symmetry than the defect. Where they split like nuclei by more than that, the group found is too low. A shell is the nuclei of one element that lie about as far from the defect's middle and whose principal values match within about 5% of the largest, by symmetry or by chance. Its values are their mean, and its place, neighbours and axis are those of one of them. Only the defect's own atoms, those with the most spin and the most strongly coupled are given, and none that lies nearly as close to the defect's image in the next cell. The values are for one frozen structure, whose spin can be gathered on fewer atoms than ESR finds. A real centre that hops or tunnels between like distortions shows their average, and one on another of the host's sites may differ.", "approximate_point_group": "C1", "shells": [{"nucleus": "¹⁷O", "count": 1, "role": "the defect's own", "place_Å": "0.23 0.11 -2.58", "from_the_nearest_atom_with_the_most_spin_Å": 2.2, "neighbours": "1 Si at 1.65 Å and 3 La at 2.59 to 3.15 Å", "spin_on_each_atom": {"HSE06": 0.403, "DD-PBE0": 0.405, "r²SCAN": 0.405, "PBEsol": 0.398}, "spin_in_its_sphere_in_HSE06": {"s": 0.011, "p": 0.347}, "isotropic_a_MHz": {"HSE06": -70.2, "DD-PBE0": -67.3, "r²SCAN": -85.9, "PBEsol": -45.8}, "core's_part_of_a_in_HSE06_MHz": 56.4, "axial_b_MHz": {"HSE06": -66.6, "DD-PBE0": -66.7, "r²SCAN": -66.4, "PBEsol": -62.9}, "principal_values_in_HSE06_MHz": [-203, -4.36, -2.93], "axis_of_b_in_HSE06": "0.86 0.51 0.03", "quadrupole_coupling_eQVzz/h_MHz": {"HSE06": -5.8, "DD-PBE0": -5.82, "r²SCAN": -5.72, "PBEsol": -5.43}, "η_in_HSE06": 0.81}, {"nucleus": "²⁹Si", "count": 1, "role": "the defect's own", "place_Å": "0.00 0.00 -0.94", "from_the_nearest_atom_with_the_most_spin_Å": 3.07, "neighbours": "4 O at 1.65 to 1.66 Å", "spin_on_each_atom": {"HSE06": -0.001, "DD-PBE0": -0.001, "r²SCAN": -0.002, "PBEsol": 0.001}, "spin_in_its_sphere_in_HSE06": {"s": -0.002, "p": -0.003, "d": 0.002}, "isotropic_a_MHz": {"HSE06": 16.6, "DD-PBE0": 16.3, "r²SCAN": 17.9, "PBEsol": 14.8}, "axial_b_MHz": {"HSE06": -0.57, "DD-PBE0": -0.58, "r²SCAN": -0.46, "PBEsol": -0.53}, "principal_values_in_HSE06_MHz": [17.6, 16.7, 15.5]}, {"nucleus": "¹⁷O", "count": 1, "role": "the defect's own", "place_Å": "-0.11 -0.05 2.33", "from_the_nearest_atom_with_the_most_spin_Å": 5.75, "neighbours": "4 La at 2.31 to 2.54 Å", "spin_on_each_atom": {"HSE06": 0.0, "DD-PBE0": 0.0, "r²SCAN": 0.0, "PBEsol": 0.0}, "isotropic_a_MHz": {"HSE06": 0.0, "DD-PBE0": 0.0, "r²SCAN": 0.0, "PBEsol": 0.0}, "core's_part_of_a_in_HSE06_MHz": 0.01, "axial_b_MHz": {"HSE06": -0.07, "DD-PBE0": -0.07, "r²SCAN": -0.07, "PBEsol": -0.08}, "principal_values_in_HSE06_MHz": [-0.14, 0.08, 0.05], "axis_of_b_in_HSE06": "-0.24 -0.19 0.95", "quadrupole_coupling_eQVzz/h_MHz": {"HSE06": -1.18, "DD-PBE0": -1.2, "r²SCAN": -1.17, "PBEsol": -1.2}, "η_in_HSE06": 0.1}, {"nucleus": "¹⁷O", "count": 1, "role": "the one with the most spin in HSE06", "place_Å": "2.11 1.23 -2.82", "neighbours": "1 O at 2.20 Å and 5 La at 2.49 to 2.84 Å", "spin_on_each_atom": {"HSE06": 0.555, "DD-PBE0": 0.549, "r²SCAN": 0.52, "PBEsol": 0.47}, "spin_in_its_sphere_in_HSE06": {"s": 0.014, "p": 0.467}, "isotropic_a_MHz": {"HSE06": -86.4, "DD-PBE0": -83.0, "r²SCAN": -107, "PBEsol": -60.4}, "core's_part_of_a_in_HSE06_MHz": 74.9, "axial_b_MHz": {"HSE06": -85.5, "DD-PBE0": -84.6, "r²SCAN": -80.1, "PBEsol": -69.6}, "principal_values_in_HSE06_MHz": [-257, -0.93, -0.75], "axis_of_b_in_HSE06": "0.84 0.51 -0.22", "quadrupole_coupling_eQVzz/h_MHz": {"HSE06": -8.98, "DD-PBE0": -8.85, "r²SCAN": -8.09, "PBEsol": -6.87}, "η_in_HSE06": 0.07}, {"nucleus": "¹³⁹La", "count": 1, "place_Å": "3.85 2.24 -4.29", "from_the_nearest_atom_with_the_most_spin_Å": 2.49, "neighbours": "7 O at 2.37 to 2.72 Å", "spin_on_each_atom": {"HSE06": 0.018, "DD-PBE0": 0.018, "r²SCAN": 0.019, "PBEsol": 0.022}, "spin_in_its_sphere_in_HSE06": {"s": 0.002, "p": 0.011, "d": 0.002, "f": 0.002}, "isotropic_a_MHz": {"HSE06": 74.5, "DD-PBE0": 73.9, "r²SCAN": 87.9, "PBEsol": 63.2}, "axial_b_MHz": {"HSE06": 28.9, "DD-PBE0": 28.9, "r²SCAN": 30.3, "PBEsol": 31.3}, "principal_values_in_HSE06_MHz": [132, 45.6, 45.5], "axis_of_b_in_HSE06": "-0.65 -0.38 0.65"}, {"nucleus": "¹³⁹La", "count": 2, "place_Å": "-0.15 2.08 -4.21", "from_the_nearest_atom_with_the_most_spin_Å": 2.79, "neighbours": "8 O at 2.40 to 2.80 Å", "spin_on_each_atom": {"HSE06": -0.007, "DD-PBE0": -0.007, "r²SCAN": -0.007, "PBEsol": -0.006}, "spin_in_its_sphere_in_HSE06": {"p": -0.001, "d": -0.003, "f": -0.001}, "isotropic_a_MHz": {"HSE06": -19.0, "DD-PBE0": -18.3, "r²SCAN": -19.2, "PBEsol": -14.8}, "axial_b_MHz": {"HSE06": -1.46, "DD-PBE0": -1.42, "r²SCAN": -1.48, "PBEsol": -1.02}, "principal_values_in_HSE06_MHz": [-21.9, -17.8, -17.3], "axis_of_b_in_HSE06": "0.65 -0.43 0.63"}, {"nucleus": "¹³⁹La", "count": 2, "place_Å": "3.77 -0.05 -1.22", "from_the_nearest_atom_with_the_most_spin_Å": 2.64, "neighbours": "7 O at 2.35 to 2.74 Å", "spin_on_each_atom": {"HSE06": -0.003, "DD-PBE0": -0.003, "r²SCAN": -0.003, "PBEsol": -0.001}, "spin_in_its_sphere_in_HSE06": {"d": -0.002}, "isotropic_a_MHz": {"HSE06": -11.2, "DD-PBE0": -10.9, "r²SCAN": -11.8, "PBEsol": -9.99}, "axial_b_MHz": {"HSE06": -1.18, "DD-PBE0": -1.16, "r²SCAN": -1.26, "PBEsol": -1.11}, "principal_values_in_HSE06_MHz": [-13.6, -11.2, -8.87]}, {"nucleus": "¹⁷O", "count": 1, "place_Å": "-1.40 -0.81 -0.58", "from_the_nearest_atom_with_the_most_spin_Å": 4.63, "neighbours": "1 Si at 1.66 Å and 3 La at 2.63 to 2.79 Å", "spin_on_each_atom": {"HSE06": 0.017, "DD-PBE0": 0.018, "r²SCAN": 0.022, "PBEsol": 0.026}, "spin_in_its_sphere_in_HSE06": {"p": 0.015}, "isotropic_a_MHz": {"HSE06": -2.76, "DD-PBE0": -2.71, "r²SCAN": -3.89, "PBEsol": -2.04}, "core's_part_of_a_in_HSE06_MHz": 2.58, "axial_b_MHz": {"HSE06": -3.16, "DD-PBE0": -3.23, "r²SCAN": -3.93, "PBEsol": -4.32}, "principal_values_in_HSE06_MHz": [-9.09, 0.45, 0.36], "axis_of_b_in_HSE06": "-0.32 -0.18 0.93", "quadrupole_coupling_eQVzz/h_MHz": {"HSE06": -3.28, "DD-PBE0": -3.26, "r²SCAN": -3.05, "PBEsol": -2.93}, "η_in_HSE06": 0.29}], "agreement_between_methods": {"about": "Each is against HSE06. The overlap is 1 − Σ|s − s′|/Σ(|s| + |s′|) over all atoms, and is 1 where their spins are the same. The counts and the mean are over the shells above that have a principal value of 5 MHz or more in HSE06, and the mean is of the changes' sizes, in the principal value whose axis lies nearest to that of HSE06's largest. DD-PBE0 has nearly HSE06's share of exact exchange in this host, so their agreement is little test.", "DD-PBE0": {"overlap_of_the_atoms'_spins": 0.99, "shells_with_the_same_sign_of_a": "7 of 7", "same_strongest_shell": true, "mean_change_in_the_largest_principal_value_percent": 2}, "r²SCAN": {"overlap_of_the_atoms'_spins": 0.97, "shells_with_the_same_sign_of_a": "7 of 7", "same_strongest_shell": true, "mean_change_in_the_largest_principal_value_percent": 10}, "PBEsol": {"overlap_of_the_atoms'_spins": 0.91, "shells_with_the_same_sign_of_a": "7 of 7", "same_strongest_shell": true, "mean_change_in_the_largest_principal_value_percent": 15}}, "host_crystal": {"space_group": "P-3m1", "primitive_cell_Å": ["3.9352 0.0000 0.0000", "-1.9676 3.4080 0.0000", "0.0000 0.0000 6.1270"], "supercell_matrix": [[2, 4, 0], [2, -2, 0], [-1, -2, -2]], "nearest_image_Å": 13.6}, "run_times": ["a rough start in PBEsol or PBEsol+U, an HSE06 relaxation, and the couplings in HSE06 and then in the three other methods, in VASP (121 atoms): 13,654 s on 16 vCPUs (Intel Xeon)."]}